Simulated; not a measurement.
{"formula": "Na2AuSb2", "space_group": "C2/m", "property": "optical response and colour of a metal", "method": {"name": "r²SCAN+rVV10", "program": "dft", "known_error": "In our tests on 21 metals, its reflectance near 633 nm missed the measured one by 4 percentage points in the median, but by 19 to 28 in copper, TiN and AuAl₂, and in an earlier test by 38 in VN."}, "notes": ["The spectrum is that of independent particles, without local fields or spin–orbit coupling. The free electrons' damping isn't calculated, but taken as 0.1 eV. The transitions between bands are smeared by 0.1 eV, and their lifetimes, which would smooth peaks and dips, are left out.", "A reflectance is a flat surface's at normal incidence, and the colour is that of its mirror reflection in daylight. They and ε are means over polarisations. The film is free-standing and has that mean ε, and the sunlight is AM1.5G. The sphere is far smaller than the wavelength, and a value for a range is a mean over photon energy.", "r²SCAN+rVV10 puts the filled d bands of Au too high, so any transitions from them begin too low, in a true metal by some tenths of an eV.", "The lowest plasmon is taken as the first energy at which ε₁ rises through zero with an ε₂ under 2, or under 5 if that zero is sharp. The strongest peak of energy loss can lie far higher. Over 8 eV ε₁ often grazes zero, so the plasmon can be many eV wide, and another zero could have counted. Its energy hasn't been tested against measurement."], "structure": {"cell": {"a": 11.227, "b": 4.656, "c": 11.124, "beta": 117.67}, "sites": [["Na", "4i", 0.0005, 0, 0.3205], ["Na", "4i", 0.1871, 0, 0.1112], ["Au", "4i", 0.278, 0, 0.6633], ["Sb", "4i", 0.358, 0, 0.4465], ["Sb", "4i", 0.4782, 0, 0.1143]], "relaxed_in": "r²SCAN+rVV10", "starting_structure": "a calculated one from the Alexandria database"}, "values": {"unscreened_plasma_energy_of_free_electrons_eV": 3.12, "least_unscreened_plasma_energy_over_polarisations_eV": 2.34, "polarisation_of_plasmon_and_onset": "in the direction in which the crystal conducts best", "lowest_plasmon_eV": 12.43, "interband_onset_eV": null, "reflectance_percent": {"450 nm": 43, "550 nm": 39, "633 nm": 38, "650 nm": 37}, "permittivity_at_633_nm": {"ε1": 9.6, "ε2": 11}, "interband_ε2": {"0.5 eV": 17, "0.75 eV": 14, "1 eV": 8.8, "1.25 eV": 6.8, "1.5 eV": 6.4, "2 eV": 11, "3 eV": 12, "5 eV": 6.5}, "colour_CIELAB": {"L*": 69, "a*": 0, "b*": -4, "C*": 4}, "sunlight_absorbed_by_an_opaque_piece_percent": 59, "daylight_through_a_10_nm_film_percent": 34, "width_of_hyperbolic_range_eV": 0.03, "absorption_of_a_small_sphere_in_water_um2_per_um3": {"400 to 700 nm": 13, "700 to 1350 nm": 9.1}, "mean_interband_ε2_from_800_to_2500_nm": 10}, "ground_state": {"method": "r²SCAN+rVV10", "program": "dft", "energy_above_hull_meV_per_atom": 18, "magnetic_order": "none"}, "notes_on_the_results": {"notes": ["The free electrons' plasma energy is 3.12 eV (3.7 along b, 3.2 perpendicular to the bc plane and 2.3 along c). The plasmon is given for light polarised in the direction in which the crystal conducts best. That polarisation's ε₁ first rises through zero at 1.22 eV, but with an ε₂ of 7.4 that is too damped to count as a plasmon. The lowest zero that is sharp, or has little loss, is the plasmon at 12.43 eV.", "Up to 8 eV, the mean ε₂ of the transitions between bands has a local peak of 15 at 2.7 eV. For light polarised in the direction in which the crystal conducts best, the ε₂ of the transitions between bands is already over 1 at 0.3 eV, the lowest energy that is looked at, so no onset is given. A clear window, in which it stays under 1 just above the plasmon, is looked for only where the plasmon lies under 5 eV.", "At 633 nm, by axis, ε is 4.3 + 8.1i along b, 11 + 12i at 50° from a and 13 + 13i at 23° from c. Depending on the polarisation, the reflectance runs from 32 to 45%, a contrast of 13 points.", "Between 0.5 and 5 eV, a small sphere of it in water absorbs with its most prominent peak at 1.23 eV, where its cross-section for each volume is 11 μm² per μm³ and ε is −1.1 + 7.6i for the polarisation that absorbs most. By 5 eV that cross-section has risen further, to 79. The sphere's plasmon needs ε₁ near −3.5 and a small ε₂.", "From 2.90 eV to 5.04 eV, ε₁ is negative for one polarisation and positive for another, and that is the widest of several such stretches. But to count as hyperbolic it has to be larger in size than ε₂ in both, and no such range is 0.05 eV wide. Within that stretch it comes nearest at 3.93 eV, where ε is −4.1 + 11i at 49° from a and 3.4 + 8.5i along b."]}, "run_times": {"this_property": ["r²SCAN+rVV10 single point with independent-particle optics (10 atoms, 288 k-points, 144-point k-mesh for the optics, 140 bands, k·p interpolation between the k-points): 41 s on 16 vCPUs (Intel Xeon)."]}}